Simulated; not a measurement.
{"formula": "Ba2PdAuIn4", "space_group": "Amm2", "property": "optical response and colour of a metal", "method": {"name": "r²SCAN", "program": "dft", "known_error": "In our tests on 21 metals, its reflectance near 633 nm missed the measured one by 4 percentage points in the median, but by 19 to 28 in copper, TiN and AuAl₂, and in an earlier test by 38 in VN."}, "notes": ["The spectrum is that of independent particles, without local fields or spin–orbit coupling. The free electrons' damping isn't calculated, but taken as 0.1 eV. The transitions between bands are smeared by 0.1 eV, and their lifetimes, which would smooth peaks and dips, are left out.", "A reflectance is a flat surface's at normal incidence, and the colour is that of its mirror reflection in daylight. They and ε are means over polarisations. The film is free-standing and has that mean ε, and the sunlight is AM1.5G. The sphere is far smaller than the wavelength, and a value for a range is a mean over photon energy. The dip is the lowest clear local minimum from 390 to 750 nm, and its place is only rough.", "The lowest plasmon is taken as the first energy at which ε₁ rises through zero with an ε₂ under 2, or under 5 if that zero is sharp. The strongest peak of energy loss can lie far higher. Over 8 eV ε₁ often grazes zero, so the plasmon can be many eV wide, and another zero could have counted. Its energy hasn't been tested against measurement."], "values": {"unscreened_plasma_energy_of_free_electrons_eV": 3.83, "least_unscreened_plasma_energy_over_polarisations_eV": 3.34, "polarisation_of_plasmon_and_onset": "along a", "lowest_plasmon_eV": 9.84, "interband_onset_eV": null, "reflectance_percent": {"450 nm": 50, "550 nm": 52, "633 nm": 52, "650 nm": 52}, "permittivity_at_633_nm": {"ε1": -1.1, "ε2": 16}, "dip_in_reflectance": {"wavelength_nm": 460, "reflectance_percent": 50}, "interband_ε2": {"0.5 eV": 55, "0.75 eV": 36, "1 eV": 27, "1.25 eV": 24, "1.5 eV": 19, "2 eV": 15, "3 eV": 12, "5 eV": 4.2}, "plasmonic_quality_−ε1/ε2_at_633_nm": 0.07, "colour_CIELAB": {"L*": 77, "a*": -1, "b*": 1, "C*": 2}, "sunlight_absorbed_by_an_opaque_piece_percent": 42, "daylight_through_a_10_nm_film_percent": 28, "width_of_hyperbolic_range_eV": 0.0, "absorption_of_a_small_sphere_in_water_um2_per_um3": {"400 to 700 nm": 19, "700 to 1350 nm": 6.8}, "mean_interband_ε2_from_800_to_2500_nm": 30}, "structure": {"cell": {"a": 8.035, "b": 4.564, "c": 12.278}, "sites": [["Ba", "2a", 0, 0, 0], ["Ba", "2b", 0.5, 0, 0.0967], ["Pd", "2a", 0, 0, 0.2726], ["Au", "2b", 0.5, 0, 0.8183], ["In", "4c", 0.1879, 0, 0.7136], ["In", "4c", 0.3032, 0, 0.3821]], "relaxed_in": "r²SCAN", "starting_structure": "a calculated one from the Open Quantum Materials Database"}, "ground_state": {"method": "r²SCAN", "program": "dft", "energy_above_hull_meV_per_atom": 16, "magnetic_order": "none"}, "notes_on_the_results": {"notes": ["The free electrons' plasma energy is 3.83 eV (4.1 along a, 4.0 along b and 3.3 along c). The plasmon is given for light polarised along a, where the crystal conducts best. That polarisation's ε₁ first rises through zero at 1.72 eV, but with an ε₂ of 15 that is too damped to count as a plasmon. The lowest zero that is sharp, or has little loss, is the plasmon at 9.84 eV.", "For light polarised along a, the ε₂ of the transitions between bands is already over 1 at 0.3 eV, the lowest energy that is looked at, so no onset is given. A clear window, in which it stays under 1 just above the plasmon, is looked for only where the plasmon lies under 5 eV.", "At 633 nm, by axis, ε is 0.64 + 17i along a, −0.25 + 17i along b and −3.6 + 13i along c. Depending on the polarisation, it reflects 50% along a, 51% along b and 53% along c, a contrast of 3 points.", "The absorption of a small sphere of it in water has no strong, clear peak between 0.5 and 5 eV, but rises to 119 μm² per μm³ by 5 eV. The sphere's plasmon needs ε₁ near −3.5 and a small ε₂.", "From 1.72 eV to 2.23 eV, ε₁ is negative for one polarisation and positive for another, and that is the widest of several such stretches. But to count as hyperbolic it has to be larger in size than ε₂ in both, and no such range is 0.05 eV wide. Within that stretch it comes nearest at 2.12 eV, where ε is 1.5 + 18i along a, 0.04 + 16i along b and −2.9 + 12i along c."]}, "run_times": {"this_property": ["r²SCAN single point with independent-particle optics (8 atoms, 300 k-points, 133 bands, k·p interpolation between the k-points): 3.2 min on 4 vCPUs (AMD EPYC)."]}}